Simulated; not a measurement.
{"formula": "CaNpF6", "space_group": "Fm-3m", "property": "magnetic ordering temperature, exchange couplings and magnons", "method": {"name": "r²SCAN+U (U = 1 eV on Np) fit to collinear orders' energies, with a classical Monte Carlo", "program": "The DFT code and UppASD 6.0.2", "known_error": "Our tests had too few crystals with such spins to give its error."}, "notes": ["These values belong to the calculated collinear order, which may well not be the real one, and another order would have others.", "The couplings are from the energies of collinear orders, with the relaxed crystal held. 10 runs were made, in cells of up to 32 atoms. The k-meshes have 16 to 36 points.", "The remaining notes are on the crystal's structure and ground state.", "The ground state's moments on neptunium are the spins alone, without the orbital moments that spin–orbit coupling brings. The real moments on neptunium, and their order, may be quite different, or they may vanish.", "With spin–orbit coupling a gap in r²SCAN+U is usually too narrow, so it needn't be nearer the real one than the gap without.", "r²SCAN+U can choose the wrong magnetic order, or give one to a crystal that really has none."], "caution": "Some of these results are doubtful; see the notes after them.", "values": {"curie_temperature_K": null}, "structure": {"cell": {"a": 8.85}, "sites": [["Ca", "4a", 0, 0, 0], ["Np", "4b", 0.5, 0.5, 0.5], ["F", "24e", 0.2544, 0, 0]], "relaxed_in": "r²SCAN+U (U = 1 eV on Np)", "starting_structure": "a calculated one from the Open Quantum Materials Database"}, "ground_state": {"method": "r²SCAN+U", "program": "dft", "energy_above_hull_meV_per_atom": 75, "magnetic_order": "ferromagnetic", "kind_of_order_is_decided_in_this_method": false}, "notes_on_the_results": {"notes": ["Because of the f moments of Np, none of the figures below is given as a value.", "They are fitted to E = −Σ J e·e over pairs of unit vectors, so a positive J favours parallel spins. There are 2 couplings, out to 8.8 Å, which take in those of longer bonds. The fit misses the energies by 0.00 meV per spin, where those energies span 0.03 meV per spin. The spins are Np 3.0 μB, by the orders' net moments. Spin–orbit coupling is left out, and the functional describes the f moments of Np badly, so what follows may be far from the truth.", "No coupling reaches 0.01 meV, so its spins are as good as free, and there are no values.", "The remaining notes are on the crystal's structure and ground state.", "The crystal lies 75 meV per atom above another structure of this formula, one from our own calculations in space group Pmn2_1.", "The magnetic order is undecided, since the lowest states are too close to rank with confidence."]}, "run_times": {"this_property": ["r²SCAN+U single point, 6 runs (spin-polarised): from 26 s (16 atoms, 32 k-points) to 96 s (32 atoms, 16 k-points) on 4 vCPUs (Intel Xeon), summing to 4.8 min.", "r²SCAN+U single point, 4 runs (32 atoms, spin-polarised): from 26 s (16 k-points) to 54 s (18 k-points) on 16 vCPUs (Intel Xeon), summing to 2.5 min.", "Together these used 60 vCPU-minutes."]}}